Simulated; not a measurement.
{"formula": "YMg4Pd15", "space_group": "P4/mmm", "property": "Bader charges", "method": {"name": "r²SCAN, with Bader's analysis of the density", "program": "our DFT code", "known_error": "In our tests on over 100 crystals, our DFT code's and VASP's mean charges of an element differed by 0.01 e in the median, and by about 0.3 e at most, in perchlorates, where our DFT code's match a calculation with all the electrons."}, "notes": ["Sites are numbered by element in the order of the structure's list, and are given only where an element's atoms differ by 0.05 e or more.", "A Bader charge is not an oxidation state: in a salt it's usually smaller, and in an alloy it also counts how the atoms share the space.", "Our own script averages the atoms' charges, and gives any maximum of the density on a bond between two like atoms of a non-metal or metalloid to those atoms.", "Electrons between the atoms, as in an electride, count as an atom's unless the density has a maximum there."], "values": {"mean_charges_e": {"Y": 1.73, "Mg": 1.62, "Pd": -0.55}, "charges_of_unlike_sites_e": {"Pd1": -0.59, "Pd2": -0.56, "Pd3": -0.51, "Pd4": -0.5, "Pd5": -0.56, "Pd6": -0.57}, "mean_basin_volumes_Å3": {"Y": 12.9, "Mg": 5.4, "Pd": 18.5}}, "structure": {"cell": {"a": 3.998, "c": 19.538}, "sites": [["Y", "1a", 0, 0, 0], ["Mg", "2g", 0, 0, 0.2066], ["Mg", "2g", 0, 0, 0.4018], ["Pd", "1c", 0.5, 0.5, 0], ["Pd", "2e", 0, 0.5, 0.5], ["Pd", "2h", 0.5, 0.5, 0.206], ["Pd", "2h", 0.5, 0.5, 0.4026], ["Pd", "4i", 0, 0.5, 0.1078], ["Pd", "4i", 0, 0.5, 0.3044]], "relaxed_in": "r²SCAN", "starting_structure": "a calculated one from the Alexandria database"}, "ground_state": {"method": "r²SCAN", "program": "our DFT code", "energy_above_hull_meV_per_atom": 15, "magnetic_order": "none"}, "run_times": {"this_property": ["Our DFT code, r²SCAN single point with Bader charges (20 atoms, 676 k-points): 32 s on 16 vCPUs (Intel Xeon)."]}}